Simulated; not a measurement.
{"formula": "Cs3Sr2CaF9", "space_group": "P-3m1", "property": "band gap", "method": {"name": "HSE06, without phonons or spin–orbit coupling, but for the values that name the coupling", "program": "dft"}, "values": {"band_gap_eV": 8.66, "gap_type": "indirect", "valence_top_at": "A", "conduction_bottom_at": "Γ", "least_direct_gap_eV": 8.7, "least_direct_gap_at": "Γ", "band_gap_with_spin_orbit_eV": 8.65}, "structure": {"cell": {"a": 6.612, "c": 8.107}, "sites": [["Cs", "1a", 0, 0, 0], ["Cs", "2d", "1/3", "2/3", 0.3339], ["Sr", "2d", "1/3", "2/3", 0.8253], ["Ca", "1b", 0, 0, 0.5], ["F", "3e", 0.5, 0, 0], ["F", "6i", 0.1609, 0.8391, 0.6589]], "relaxed_in": "r²SCAN", "starting_structure": "a calculated one from the Alexandria database"}, "ground_state": {"method": "r²SCAN", "program": "dft", "energy_above_hull_meV_per_atom": 13, "band_gap_eV": 7.46, "magnetic_order": "none"}, "notes_on_the_results": {"notes": ["The gap with spin–orbit coupling is HSE06's, less the 0.01 eV that the coupling takes from the gap in r²SCAN on this structure."], "on_the_method": {"known_error": "In our tests on 19 halides to which it gave over 6 eV, HSE06 was 2 eV narrower than the measured gap on average."}}, "run_times": {"this_property": ["HSE06 single point with band energies (15 atoms, 18 k-points, bands at 3 k-points): 17 s on 16 vCPUs (Intel Xeon).", "r²SCAN+SOC single point with band energies (15 atoms, 36 k-points, with a search for the band edges over many further k-points): 19 s on 16 vCPUs (Intel Xeon).", "Together these used 9.6 vCPU-minutes.", "Of these, the runs added for a study of the band edges with spin–orbit coupling (methods run: r²SCAN+SOC) used 5.1 vCPU-minutes.", "A calculation may also rest on runs that weren't added for it."]}}